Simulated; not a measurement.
{"formula": "Na2SO4", "space_group": "Cmcm", "property": "Bader charges", "method": {"name": "r²SCAN, with Bader's analysis of the density", "program": "our DFT code", "known_error": "In our tests on over 100 crystals, our DFT code's and VASP's mean charges of an element differed by 0.01 e in the median, and by about 0.3 e at most, in perchlorates, where our DFT code's match a calculation with all the electrons."}, "notes": ["A Bader charge is not an oxidation state: in a salt it's usually smaller, and in an alloy it also counts how the atoms share the space.", "Our own script averages the atoms' charges, and gives any maximum of the density on a bond between two like atoms of a non-metal or metalloid to those atoms.", "The remaining notes are on the crystal's structure and ground state.", "The gap in r²SCAN is typically 20 to 30% too narrow, by our tests."], "values": {"mean_charges_e": {"Na": 0.9, "S": 4.07, "O": -1.47}, "mean_basin_volumes_Å3": {"Na": 8.4, "S": 3.5, "O": 16.5}}, "structure": {"cell": {"a": 5.599, "b": 8.876, "c": 6.934}, "sites": [["Na", "4a", 0, 0, 0], ["Na", "4c", 0, 0.3112, 0.25], ["S", "4c", 0, 0.65, 0.25], ["O", "8f", 0, 0.2541, 0.5767], ["O", "8g", 0.216, 0.5517, 0.25]], "relaxed_in": "r²SCAN", "starting_structure": "a measured one from the Crystallography Open Database"}, "ground_state": {"method": "r²SCAN", "program": "our DFT code", "energy_above_hull_meV_per_atom": 0, "magnetic_order": "none"}, "run_times": {"this_property": ["Our DFT code, r²SCAN single point with Bader charges (14 atoms, 240 k-points): 23 s on 4 vCPUs (AMD EPYC)."]}}